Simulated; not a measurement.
{"formula": "Ba4Au3Ge20", "space_group": "Pm-3n", "property": "electric field gradients and quadrupole couplings", "method": {"name": "r²SCAN", "program": "dft", "known_error": "These runs use's own PAW data, which differ from the ground state's."}, "notes": ["The gradients are for atoms at rest. Vzz is the tensor's principal value of largest size. A coupling is the size of eQVzz/h, for the isotope's tabulated quadrupole moment Q (Stone, IAEA, INDC(NDS)-0833, 2021). A site's number counts its element's sites in the structure's order.", "Spin–orbit coupling is left out, which can move the gradients at and beside Au. In our tests it moved some heavy elements' by next to nothing, and Bi's in Bi₂Se₃ by over half."], "values": {"sites": {"Ba1": {"Vzz_1e21_V_per_m2": 0.0}, "Ba2": {"Vzz_1e21_V_per_m2": -5.92, "asymmetry": 0.0, "isotope": "137Ba", "quadrupole_coupling_size_MHz": 33.8, "highest_NQR_line_MHz": 16.9}, "Au": {"Vzz_1e21_V_per_m2": -3.83, "asymmetry": 0.0, "Vzz_axis": "along ⟨100⟩", "isotope": "197Au", "quadrupole_coupling_size_MHz": 50.6, "highest_NQR_line_MHz": 25.3}, "Ge1": {"Vzz_1e21_V_per_m2": -0.41, "asymmetry": 0.0, "isotope": "73Ge", "quadrupole_coupling_size_MHz": 1.95, "highest_NQR_line_MHz": 0.324}, "Ge2": {"Vzz_1e21_V_per_m2": -6.84, "asymmetry": 0.16, "isotope": "73Ge", "quadrupole_coupling_size_MHz": 32.4, "highest_NQR_line_MHz": 5.39}}}, "structure": {"cell": {"a": 10.838}, "sites": [["Ba", "2a", 0, 0, 0], ["Ba", "6c", 0.25, 0, 0.5], ["Au", "6d", 0.25, 0.5, 0], ["Ge", "16i", 0.1832, 0.1832, 0.1832], ["Ge", "24k", 0, 0.117, 0.3084]], "relaxed_in": "r²SCAN", "starting_structure": "a calculated one from the Materials Project"}, "ground_state": {"method": "r²SCAN", "program": "dft", "energy_above_hull_meV_per_atom": 0, "magnetic_order": "none"}, "notes_on_the_results": {"notes": ["Among the atoms of Au, Vzz lies along 3 different directions.", "By Löwdin's projections in the DFT code, Au's d orbitals hold 9.59 electrons, and dxy + dx²−y² − (dxz + dyz)/2 − dz² is +0.01, with z along the axis of Vzz. These counts move charge from anions to cations, so they compare only between sites with like neighbours, and to about 0.03 electron. A positive imbalance makes Vzz more positive, but uneven p orbitals, which aren't counted, often outweigh it.", "The gradient at Au is less sure than the known error says. Those of linear gold(I) were 11 to 38% too small, and those of square-planar gold(III) up to 1.9 mm/s off, most of all where the measured one is near zero.", "At Ba2, Ge1 and Ge2, a coarser mesh of k-points may change the gradient by up to a quarter, or by 0.04 × 10²¹ V/m² where it is small.", "The remaining notes are on the crystal's structure and ground state.", "The ground state's Fermi level lies about 0.1 eV below a gap of about 0.5 eV, with 2 holes between them for every 54 atoms."]}, "run_times": {"this_property": ["r²SCAN single point with electric field gradients (54 atoms, 5×5×5 k-mesh): 79 s on 4 vCPUs (Intel Xeon).", "r²SCAN single point with electric field gradients on a coarser k-mesh as a check (54 atoms, 54 k-points): 2.0 min on 4 vCPUs (Intel Xeon).", "r²SCAN single point (54 atoms, 5×5×5 k-mesh): 2.1 min on 16 vCPUs (Intel Xeon).", "Together these used 48 vCPU-minutes."]}}